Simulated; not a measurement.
{"material": "amorphous Zr₀.₆Y₀.₄O₁.₈ on monolayer MoS₂", "family": "amorphous insulators on monolayer channels", "design": {"channel": "MoS2", "host": "Zr", "guest": "Y", "share": 0.4, "nitrogen": 0}, "what": "one periodic stack of partly crystallised Zr₀.₆Y₀.₄O₁.₈ and monolayer MoS₂, with two interfaces", "formula": "Mo12Y16Zr24H8O76S24", "method": "A stack is periodic, with one perfect trigonal prismatic sheet of 12 formula units between the two faces of a film of the insulator. The film was melted and quenched alone by the learned potential PET-MAD, with every mass set to 25 u, and four hydrogens on each face, which extra anions balance (two H₂O in an oxide). Restraints kept it within 21 Å, the anions apart, and each hydrogen on an anion near its face. That potential, with D3's dispersion, laid the sheet on the film and set the stack's height. Then r²SCAN+rVV10 relaxed its atoms for up to about eight steps at Γ, and r²SCAN at one other k-point lined up the sheet and the film's middle by the potentials at their atoms. The insulator's edges are medians over 6 cells of the glass alone, which PET-MAD quenched and r²SCAN relaxed. They are from PBE0 with 1/ε∞ of exact exchange, in one snapshot of PET-MAD's zero-point and 300 K vibrations. The sheet is cut from the 2H crystal, as r²SCAN+rVV10 relaxes that. Its edges are the free sheet's in HSE06, each moved as spin–orbit coupling moves r²SCAN's. The code is our DFT code, but for the crystal, the spin–orbit shifts and the glass's ε∞, which are VASP's.", "check_against_measurements": {"summary": "This method failed its check, against 20 barriers for holes by photoemission on MoS₂ and WS₂ of one or more layers. A change of insulator was 1.31 eV off (root mean square), where 0.5 was allowed and predicting no change gives 1.28. The values were 1.0 eV off, and the worst, one each of TiO₂ and ZnO, 2.5 eV. Three changes of channel on silica were 0.95 eV off, against 0.57. Six conduction edges by internal photoemission were from 0.4 eV too low to 1.4 eV too high. These figures are from before hydrogen was tethered to the anions in the melt. The channel's gap, which the barrier for electrons subtracts, is unchecked, as are the density, the permittivity and the bonds.", "properties": {}}, "caveats": ["The barriers rest on the dipoles of the film's faces, which the potential and the assumed amount of hydrogen set, and the standard errors leave that out. The potential feels no long-range field, and nothing keeps a film unpolarised. So a stack's barriers are for the film's middle, between faces whose own can differ by 2 eV. An insulator that is grown on a sheet may meet it quite differently, and its screening of the sheet's gap isn't included.", "A stack has a gap if r²SCAN gives it over 0.3 eV at its one k-point. The others are averaged in, and the mean is unsound if they are the majority.", "By our own rule, a cell is partly crystallised if its cations' strongest Bragg peak is over half a perfect crystal's. Glassy ones have 0.15 to 0.4 of it, and some lie between.", "The hybrid's gaps of these glasses can miss those of real films by about 2 eV either way. Silica's is 9.9 eV against a measured 8.9 (Afanas'ev and Stesmans, 2000).", "The quick quench leaves defects in some films, such as molecules of water, or silicon with under four anions."], "against_photoemission": "This very pair wasn't compared. In the check's ZrO₂ on monolayer MoS₂, the barrier for holes is 1.51 eV below one group's measured value. In the check's ZrO₂ on multilayer MoS₂, the barrier for holes is 0.23 eV above one group's measured value. Those two groups' measurements conflict by about 1.7 eV, once the calculated change with thickness is allowed for. This design may miss by another amount.", "this_stack": {"electron_barrier_ev": 3.05, "hole_barrier_ev": 0.551, "r2scan_gap_at_one_k_point_ev": 1.617}, "mean_of_all_stacks": {"electron_barrier_ev": 2.706, "hole_barrier_ev": 0.896, "percent_with_a_gap": 100.0}, "partly_crystallised": true, "strongest_bragg_peak_of_the_cations": 0.614, "closest_pair_across_without_hydrogen": {"atoms": "S–O", "angstrom": 2.97}, "hydrogens_on_no_anion": 0, "oxygens_with_two_or_more_hydrogens": 0, "quench_ps": 14.4, "structure_from_learned_potential": {"lattice_angstrom": [[11.0, 0.0, 0.0], [-5.5, 9.526, 0.0], [0.0, 0.0, 23.399]], "sites_fractional": [["Mo", 0.1706, 0.6628, 0.071], ["S", 0.8364, 0.3314, 0.001], ["S", 0.8362, 0.3296, 0.134], ["Mo", 0.3361, 0.9983, 0.07], ["S", 0.0074, 0.6656, 0.0049], ["S", 0.0024, 0.6644, 0.1359], ["Mo", 0.1702, 0.1622, 0.067], ["S", 0.8383, 0.8297, 0.0013], ["S", 0.8363, 0.8307, 0.1345], ["Mo", 0.338, 0.497, 0.0676], ["S", 0.0027, 0.1624, 0.0008], ["S", 0.0033, 0.1629, 0.1326], ["Mo", 0.5046, 0.8305, 0.0698], ["S", 0.1711, 0.4987, 0.0021], ["S", 0.1708, 0.4937, 0.1351], ["Mo", 0.5042, 0.3304, 0.0679], ["S", 0.1714, 0.9963, 0.0019], ["S", 0.1701, 0.9993, 0.1355], ["Mo", 0.6713, 0.6637, 0.0683], ["S", 0.3378, 0.3305, 0.0008], ["S", 0.3362, 0.3289, 0.1326], ["Mo", 0.8364, 0.9956, 0.0675], ["S", 0.5058, 0.6664, 0.0021], ["S", 0.5042, 0.6623, 0.135], ["Mo", 0.6698, 0.1631, 0.0678], ["S", 0.3355, 0.8304, 0.0058], ["S", 0.3381, 0.8318, 0.1371], ["Mo", 0.8361, 0.497, 0.0688], ["S", 0.5018, 0.1619, 0.002], ["S", 0.5053, 0.1651, 0.135], ["Mo", 0.0048, 0.8327, 0.069], ["S", 0.6707, 0.4974, 0.0019], ["S", 0.6693, 0.497, 0.1351], ["Mo", 0.0031, 0.3298, 0.0673], ["S", 0.6685, 0.9955, 0.0019], ["S", 0.6718, 0.9986, 0.1349], ["O", 0.4266, 0.2248, 0.5356], ["Zr", 0.9898, 0.6718, 0.7049], ["Y", 0.2239, 0.4004, 0.3157], ["O", 0.8501, 0.5973, 0.7731], ["O", 0.6896, 0.7399, 0.8089], ["O", 0.2772, 0.2749, 0.8408], ["O", 0.1551, 0.6031, 0.8606], ["O", 0.107, 0.8436, 0.5324], ["O", 0.9868, 0.3592, 0.5339], ["O", 0.5754, 0.7604, 0.681], ["Zr", 0.3661, 0.7176, 0.4767], ["O", 0.0732, 0.8516, 0.7559], ["Zr", 0.8806, 0.1357, 0.5552], ["O", 0.9932, 0.505, 0.2485], ["O", 0.0755, 0.4661, 0.3475], ["Zr", 0.988, 0.0822, 0.6803], ["Zr", 0.2113, 0.7717, 0.5909], ["O", 0.5278, 0.7886, 0.4198], ["O", 0.1959, 0.253, 0.5225], ["Zr", 0.0846, 0.4271, 0.6932], ["Y", 0.5312, 0.0797, 0.5522], ["Zr", 0.8857, 0.4473, 0.5804], ["O", 0.2117, 0.8066, 0.6806], ["O", 0.6836, 0.2284, 0.4775], ["Zr", 0.8818, 0.7755, 0.3387], ["O", 0.5538, 0.0247, 0.6554], ["O", 0.9918, 0.0289, 0.8207], ["Zr", 0.5374, 0.3882, 0.3216], ["O", 0.1966, 0.1509, 0.7232], ["Zr", 0.182, 0.6961, 0.3233], ["Y", 0.9119, 0.8097, 0.585], ["Y", 0.2105, 0.4225, 0.8257], ["O", 0.3239, 0.6361, 0.3006], ["O", 0.4037, 0.82, 0.5636], ["O", 0.5107, 0.236, 0.272], ["O", 0.8375, 0.9787, 0.6176], ["Zr", 0.0128, 0.0406, 0.4375], ["Zr", 0.2169, 0.0801, 0.5425], ["O", 0.6797, 0.9896, 0.5311], ["Zr", 0.2006, 0.0838, 0.8117], ["O", 0.2497, 0.498, 0.4567], ["O", 0.9001, 0.1355, 0.4667], ["Zr", 0.6091, 0.95, 0.7188], ["Y", 0.6707, 0.0313, 0.4316], ["O", 0.5812, 0.4677, 0.4772], ["Y", 0.2555, 0.8194, 0.8041], ["O", 0.0484, 0.2558, 0.6301], ["Y", 0.5889, 0.7986, 0.5869], ["Y", 0.5345, 0.0523, 0.2758], ["O", 0.9978, 0.6981, 0.3154], ["O", 0.4792, 0.2686, 0.3957], ["O", 0.7745, 0.1981, 0.2639], ["O", 0.4645, 0.8222, 0.7779], ["O", 0.8608, 0.2089, 0.3653], ["O", 0.3116, 0.9015, 0.3102], ["Y", 0.3453, 0.3363, 0.4443], ["Y", 0.9311, 0.4837, 0.8276], ["O", 0.2679, 0.4497, 0.7337], ["O", 0.9216, 0.9223, 0.2729], ["Zr", 0.0307, 0.6868, 0.4643], ["Y", 0.2214, 0.4463, 0.5584], ["O", 0.4434, 0.2164, 0.6772], ["Zr", 0.7011, 0.3929, 0.4411], ["O", 0.7168, 0.9828, 0.8604], ["Zr", 0.8725, 0.3727, 0.3143], ["O", 0.1693, 0.5557, 0.6266], ["O", 0.1581, 0.6418, 0.5174], ["Y", 0.0247, 0.3586, 0.4353], ["Zr", 0.5517, 0.8005, 0.8485], ["Zr", 0.8432, 0.0674, 0.3025], ["O", 0.3883, 0.419, 0.6152], ["O", 0.3176, 0.9956, 0.5979], ["O", 0.564, 0.0736, 0.3644], ["O", 0.7298, 0.4147, 0.35], ["O", 0.3998, 0.4105, 0.2605], ["O", 0.4389, 0.6196, 0.5323], ["O", 0.86, 0.7547, 0.6803], ["O", 0.9872, 0.6572, 0.6149], ["O", 0.6809, 0.4016, 0.6049], ["Zr", 0.2712, 0.0192, 0.6851], ["Zr", 0.5621, 0.4617, 0.5628], ["O", 0.8831, 0.6112, 0.8857], ["O", 0.6455, 0.9159, 0.2905], ["O", 0.6867, 0.6678, 0.5786], ["O", 0.6847, 0.6308, 0.3254], ["O", 0.4075, 0.8548, 0.8797], ["O", 0.4165, 0.4674, 0.3647], ["Y", 0.9209, 0.7947, 0.8306], ["O", 0.8493, 0.5521, 0.5154], ["O", 0.1327, 0.2354, 0.3944], ["O", 0.2158, 0.0709, 0.4516], ["O", 0.0455, 0.2214, 0.2668], ["O", 0.8972, 0.4321, 0.6771], ["Zr", 0.8676, 0.1189, 0.8062], ["O", 0.1038, 0.0092, 0.6309], ["O", 0.972, 0.3099, 0.8443], ["O", 0.0886, 0.5724, 0.7561], ["Zr", 0.6861, 0.6915, 0.7249], ["O", 0.9676, 0.8145, 0.421], ["O", 0.4181, 0.5814, 0.8684], ["O", 0.7669, 0.2243, 0.597], ["O", 0.1518, 0.9105, 0.8603], ["Y", 0.3609, 0.0153, 0.3982], ["O", 0.7118, 0.1473, 0.7558], ["O", 0.9813, 0.9935, 0.5231], ["O", 0.3423, 0.0341, 0.7697], ["O", 0.8549, 0.9519, 0.3741], ["O", 0.9201, 0.4928, 0.4247], ["O", 0.2079, 0.7454, 0.4097], ["O", 0.0008, 0.2367, 0.7381], ["O", 0.5627, 0.4865, 0.7233], ["O", 0.4412, 0.9554, 0.4701], ["Y", 0.6662, 0.257, 0.6793], ["Y", 0.5305, 0.7066, 0.3369], ["Zr", 0.3743, 0.3577, 0.6954], ["O", 0.8047, 0.9684, 0.7328], ["H", 0.0551, 0.2078, 0.2266], ["H", 0.0093, 0.4583, 0.2171], ["H", 0.394, 0.3648, 0.2248], ["H", 0.9402, 0.9063, 0.2343], ["H", 0.1791, 0.6274, 0.9002], ["H", 0.9169, 0.6275, 0.9247], ["H", 0.3952, 0.8865, 0.9164], ["H", 0.4633, 0.5266, 0.8744]]}, "structure_after_r2scan": {"lattice_angstrom": [[11.0, 0.0, 0.0], [-5.5, 9.526, 0.0], [0.0, 0.0, 23.399]], "sites_fractional": [["Mo", 0.2216, 0.7175, 0.0708], ["S", 0.8875, 0.3848, 0.0013], ["S", 0.8884, 0.3837, 0.1346], ["Mo", 0.3882, 0.0523, 0.0706], ["S", 0.0582, 0.7184, 0.0033], ["S", 0.0537, 0.7182, 0.1364], ["Mo", 0.2221, 0.2174, 0.0669], ["S", 0.8885, 0.8828, 0.001], ["S", 0.888, 0.8842, 0.1341], ["Mo", 0.3887, 0.5515, 0.0679], ["S", 0.0543, 0.2173, 0.0001], ["S", 0.055, 0.2169, 0.1325], ["Mo", 0.5558, 0.8847, 0.07], ["S", 0.2224, 0.5537, 0.0019], ["S", 0.2214, 0.5482, 0.1356], ["Mo", 0.5556, 0.3841, 0.0685], ["S", 0.2236, 0.0504, 0.0016], ["S", 0.2202, 0.0528, 0.1359], ["Mo", 0.7212, 0.7166, 0.0683], ["S", 0.39, 0.3854, 0.0007], ["S", 0.3877, 0.3838, 0.1333], ["Mo", 0.8874, 0.0501, 0.0672], ["S", 0.5559, 0.7198, 0.0017], ["S", 0.555, 0.7161, 0.1358], ["Mo", 0.7217, 0.217, 0.0684], ["S", 0.3878, 0.8861, 0.0058], ["S", 0.3894, 0.8853, 0.138], ["Mo", 0.8885, 0.5512, 0.0688], ["S", 0.5536, 0.2158, 0.0022], ["S", 0.5574, 0.2189, 0.136], ["Mo", 0.0562, 0.8851, 0.0684], ["S", 0.7216, 0.5502, 0.0018], ["S", 0.7214, 0.5506, 0.1357], ["Mo", 0.0548, 0.3847, 0.0674], ["S", 0.7191, 0.0495, 0.0016], ["S", 0.7239, 0.052, 0.1356], ["O", 0.4042, 0.2104, 0.5353], ["Zr", 0.973, 0.6504, 0.7044], ["Y", 0.211, 0.3882, 0.3208], ["O", 0.8324, 0.5737, 0.7734], ["O", 0.67, 0.7175, 0.8053], ["O", 0.2637, 0.2573, 0.8379], ["O", 0.1415, 0.5761, 0.8595], ["O", 0.0864, 0.8231, 0.5312], ["O", 0.9699, 0.343, 0.5348], ["O", 0.5552, 0.7472, 0.6795], ["Zr", 0.3489, 0.6999, 0.4766], ["O", 0.0582, 0.8282, 0.7576], ["Zr", 0.8644, 0.1193, 0.556], ["O", 0.0121, 0.5062, 0.2522], ["O", 0.0678, 0.459, 0.3521], ["Zr", 0.9705, 0.0628, 0.6808], ["Zr", 0.1919, 0.7518, 0.5897], ["O", 0.5103, 0.7758, 0.4195], ["O", 0.1706, 0.2326, 0.5219], ["Zr", 0.0654, 0.4059, 0.6918], ["Y", 0.5134, 0.0642, 0.5528], ["Zr", 0.8665, 0.4286, 0.5796], ["O", 0.1926, 0.7874, 0.6792], ["O", 0.6655, 0.2141, 0.4792], ["Zr", 0.8658, 0.7619, 0.3376], ["O", 0.5305, 0.0116, 0.6562], ["O", 0.9739, 0.008, 0.8187], ["Zr", 0.519, 0.3754, 0.323], ["O", 0.1783, 0.1296, 0.7224], ["Zr", 0.1676, 0.6811, 0.3208], ["Y", 0.8932, 0.7912, 0.5851], ["Y", 0.1881, 0.3989, 0.8226], ["O", 0.3123, 0.6223, 0.3005], ["O", 0.3851, 0.7996, 0.5635], ["O", 0.4913, 0.2244, 0.2711], ["O", 0.8196, 0.9603, 0.6179], ["Zr", 0.9935, 0.0246, 0.4376], ["Zr", 0.1952, 0.06, 0.5418], ["O", 0.662, 0.9741, 0.5315], ["Zr", 0.1843, 0.0641, 0.8106], ["O", 0.2353, 0.4811, 0.457], ["O", 0.8827, 0.1197, 0.4674], ["Zr", 0.5892, 0.9346, 0.7174], ["Y", 0.6538, 0.0164, 0.4334], ["O", 0.5647, 0.4538, 0.4785], ["Y", 0.2378, 0.8001, 0.8038], ["O", 0.0301, 0.2372, 0.631], ["Y", 0.5722, 0.7816, 0.5857], ["Y", 0.5232, 0.0471, 0.2784], ["O", 0.9734, 0.6722, 0.3169], ["O", 0.4603, 0.2526, 0.396], ["O", 0.7635, 0.2015, 0.2681], ["O", 0.4465, 0.8077, 0.777], ["O", 0.8472, 0.2046, 0.3677], ["O", 0.2972, 0.8876, 0.3087], ["Y", 0.3287, 0.3198, 0.4459], ["Y", 0.9155, 0.4642, 0.8273], ["O", 0.2499, 0.4314, 0.7316], ["O", 0.9198, 0.9214, 0.2758], ["Zr", 0.0146, 0.6711, 0.4624], ["Y", 0.2054, 0.4292, 0.5587], ["O", 0.4258, 0.199, 0.6763], ["Zr", 0.6832, 0.378, 0.4422], ["O", 0.6944, 0.9561, 0.8605], ["Zr", 0.8656, 0.3754, 0.3201], ["O", 0.1479, 0.537, 0.6257], ["O", 0.1403, 0.624, 0.5153], ["Y", 0.0093, 0.3441, 0.4379], ["Zr", 0.5321, 0.7737, 0.8453], ["Zr", 0.833, 0.0668, 0.3041], ["O", 0.3661, 0.3987, 0.6155], ["O", 0.2979, 0.9764, 0.5961], ["O", 0.5469, 0.0602, 0.3664], ["O", 0.7104, 0.4043, 0.351], ["O", 0.3682, 0.3783, 0.2618], ["O", 0.4234, 0.6005, 0.5321], ["O", 0.8505, 0.7441, 0.682], ["O", 0.967, 0.6379, 0.6145], ["O", 0.6617, 0.3806, 0.6034], ["Zr", 0.2552, 0.0008, 0.6833], ["Zr", 0.5409, 0.4422, 0.5636], ["O", 0.9121, 0.6188, 0.8868], ["O", 0.6376, 0.914, 0.2881], ["O", 0.6672, 0.6463, 0.5849], ["O", 0.6692, 0.6214, 0.3209], ["O", 0.3785, 0.8093, 0.8836], ["O", 0.4076, 0.4602, 0.3666], ["Y", 0.9028, 0.775, 0.8275], ["O", 0.8329, 0.5334, 0.5136], ["O", 0.116, 0.2203, 0.3945], ["O", 0.1965, 0.0528, 0.4513], ["O", 0.0292, 0.2244, 0.2665], ["O", 0.88, 0.4155, 0.6772], ["Zr", 0.8468, 0.097, 0.8059], ["O", 0.0862, 0.9915, 0.6299], ["O", 0.9506, 0.2868, 0.8448], ["O", 0.0715, 0.552, 0.7558], ["Zr", 0.6683, 0.6771, 0.7202], ["O", 0.9478, 0.7989, 0.4196], ["O", 0.403, 0.5547, 0.8648], ["O", 0.7508, 0.2064, 0.5981], ["O", 0.1403, 0.897, 0.8607], ["Y", 0.3407, 0.996, 0.3992], ["O", 0.6953, 0.13, 0.7562], ["O", 0.961, 0.973, 0.5228], ["O", 0.3256, 0.0139, 0.7687], ["O", 0.8336, 0.9405, 0.3744], ["O", 0.9015, 0.4742, 0.422], ["O", 0.1909, 0.7329, 0.4082], ["O", 0.9862, 0.2185, 0.7397], ["O", 0.5483, 0.4716, 0.7196], ["O", 0.4231, 0.9395, 0.4712], ["Y", 0.6492, 0.2429, 0.6795], ["Y", 0.5201, 0.7016, 0.336], ["Zr", 0.3567, 0.3388, 0.6952], ["O", 0.7852, 0.9505, 0.7323], ["H", 0.0535, 0.2166, 0.2275], ["H", 0.0436, 0.4441, 0.2376], ["H", 0.3638, 0.3139, 0.2332], ["H", 0.9493, 0.9143, 0.2377], ["H", 0.1776, 0.6118, 0.8973], ["H", 0.9997, 0.6691, 0.908], ["H", 0.3985, 0.8784, 0.9125], ["H", 0.4435, 0.4943, 0.8654]]}, "definitions": "The barrier for holes is the channel's valence edge less the insulator's, and that for electrons is the insulator's conduction edge less the channel's. By our own rule, the glass's valence edge passes over one filled level for every 20 anions, which in oxides usually puts it 0.2 to 0.7 eV under the highest, and with nitrogen can put it further. Its conduction edge passes over up to as many empty levels that are spread over fewer than ten atoms.", "run_times": ["r²SCAN and HSE06 on the channel in our DFT code, 2 runs (3 to 12 atoms): 8 to 30 s each on 16 vCPUs (AMD EPYC, Intel Xeon).", "melt, quench and vibrations of the glass with PET-MAD, 6 runs (98 atoms): 1,517 to 1,562 s each on 4 vCPUs (AMD EPYC).", "r²SCAN relaxation of the glass in our DFT code, 6 runs (98 atoms): 111 to 409 s each on 16 vCPUs (AMD EPYC).", "levels of the glass in our DFT code, once with HSE06 and twice with dielectric-dependent PBE0, 6 runs (98 atoms): 197 to 481 s each on 16 vCPUs (AMD EPYC, Intel Xeon).", "melt and quench of the film with PET-MAD, 16 runs (124 atoms): 1,610 to 2,078 s each on 4 vCPUs (AMD EPYC).", "relaxation of the sheet on the film with PET-MAD and D3, 16 runs (160 atoms): 314 to 682 s each on 4 vCPUs (AMD EPYC, Intel Xeon).", "r²SCAN+rVV10 relaxation of the stack in our DFT code, 16 runs (160 atoms): 63 to 151 s each on 16 vCPUs (AMD EPYC, Intel Xeon)."]}